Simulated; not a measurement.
{"formula": "Hf3N4", "space_group": "I-43d", "property": "relaxed structure and ground state", "method": {"name": "RPBE", "program": "dft", "in_general": "The crystal is relaxed with density functional theory in a plane-wave PAW code, using RPBE, a GGA functional, with spin. DFT starts from a learned potential's guess (PET-MAD or PET-OMat) where that lies near the starting structure, and from the starting structure too where the guess goes far. A few collinear magnetic orders are tried wherever a moment survives, and the relaxation keeps the starting symmetry unless such an order lowers it. All this is at 0 K, for perfectly ordered crystals, without zero-point energy, spin–orbit coupling, a Hubbard U or long-range dispersion forces."}, "structure": {"cell": {"a": 6.788}, "sites": [["Hf", "12a", 0.375, 0, 0.25], ["N", "16c", 0.0641, 0.0641, 0.0641]], "relaxed_in": "RPBE", "starting_structure": "a measured one from the Crystallography Open Database", "before_relaxation": {"space_group": "I-43d", "cell": {"a": 6.701}, "sites": [["Hf", "12a", 0.375, 0, 0.25], ["N", "16c", 0.063, 0.063, 0.063]]}}, "values": {"volume_Å3_per_atom": 11.17, "density_g_per_cm3": 12.56, "formation_energy_eV_per_atom": -1.313, "band_gap_eV": 1.07, "least_direct_gap_eV": 1.07, "magnetic_order": "none"}, "measured": ["Measured at an unlisted temperature: a = 6.701 Å (Zerr et al., Nature Materials, 2003; COD 1533300). That crystal was made under high pressure. The relaxed volume is 4.0% larger. In the measured cell, the relaxed fractional coordinates put every atom within 0.02 Å of its measured place."], "notes_on_the_results": {"notes": ["Relaxed Hf₃N₄: space group I-43d, 14 atoms in the primitive cell, 11.17 Å³ per atom, 12.56 g/cm³", "Neighbours: Hf has 8 N (4 at 2.21 and 4 at 2.50 Å) and 12 Hf (8 at 3.17 and 4 at 3.79 Å). N has 6 Hf (3 at 2.21 and 3 at 2.50 Å).", "Formation energy: −1.313 eV per atom, from hcp Hf (space group P6_3/mmc) and N₂ molecules.", "Magnetism: no moments survive from a start with parallel spins.", "Band gap (RPBE): 1.07 eV, direct, at Γ."]}, "run_times": {"this_calculation": ["RPBE single point, 2 runs (14 atoms): 8 s (4×4×4 k-mesh, spin-polarised) and 10 s (7×7×7 k-mesh) on 4 vCPUs (Intel Xeon).", "RPBE relaxation (14 atoms, 4×4×4 k-mesh, 6 steps): 7 s on 4 vCPUs (Intel Xeon).", "RPBE single point with band energies, 2 runs (14 atoms, 4×4×4 k-mesh): 6 s (bands at 2 k-points) and 7 s (bands at 32 k-points) on 4 vCPUs.", "Together these used 2.5 vCPU-minutes."]}}